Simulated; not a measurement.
{"formula": "Sr2CaIrO6", "space_group": "P2_1/c", "property": "lattice thermal conductivity", "of": {"temperature_K": 300}, "method": {"name": "the phonons' Boltzmann equation with three-phonon, four-phonon and isotope scattering but none by spins, and wave-like tunnelling between branches, on forces from r²SCAN", "program": "The DFT code, phono3py 4.13 and FourPhonon 1.3, with our own scripts for the force constants", "known_error": "In our test of r²SCAN near 300 K on 44 crystals that are bonded in three dimensions, it lay typically 13% above single crystals' measured values and 50% above polycrystals', and one in ten was off by a factor of 2. None of those was a metal or a magnet, or held hydrogen."}, "notes": ["The crystal is taken as perfectly ordered, and any mixing of its elements on one kind of site, as in a solid solution, would usually lower the conductivity, and greatly if their masses differ widely.", "The conductivity is a mean over directions, for the perfect lattice as it is at 0 K, whether or not that survives to this temperature.", "The force constants were fitted to the forces in 70 randomly displaced supercells, with Born charges found by perturbation theory with PBEsol+U, on the crystal as relaxed in that, with a U of 2.5 eV on Ir.", "The forces are those of the antiferromagnetic state that was calculated, at 0 K. Heat that the spins carry is left out, and so is their scattering of phonons. That scattering would lower the lattice's part, above all where the spins are disordered. In our test at 300 K, MnF₂, MnO and MnTe, and NiO and Fe₂O₃ with a U, came out at 0.7 to 1.4 times their measured conductivities, but Cr₂O₃ at 3.4 times.", "The strongest bonds set the cubic forces' share, which says little of a loosely held atom.", "The carriers' medians are weighted by the heat that each mode carries, and that of the free path needn't be the product of the other two. These medians follow whichever modes still carry the heat, so more scattering can raise them.", "Branches are counted from the lowest at each wavevector.", "The phonons' mesh has 405 wavevectors, and a listed mode's share of the heat is that of all its equivalent wavevectors together. The modes nearest Γ also stand for the longer waves that the mesh misses, so their shares, and those of the lowest frequencies, depend on the mesh.", "Tunnelling between branches is in the conductivity, and is left out of the shares of the heat and of the medians.", "The grains' walls are taken to scatter every phonon. The values by axis within one grain have the bulk crystal's tunnelling.", "The heat capacity and the diffusivity too are the vibrations' alone.", "Wavevectors q are in the reciprocal axes of the conventional cell.", "The values leave out spin–orbit coupling.", "The remaining notes are on the crystal's structure and ground state.", "The magnetic orders were compared without spin–orbit coupling, which is strong on Ir, and can change which is lowest.", "r²SCAN can choose the wrong magnetic order, or give one to a crystal that really has none."], "caution": "The crystal's structure or ground state is in some doubt; see the notes after the results.", "values": {"conductivity_W_per_m_K": 3.0, "conductivity_by_axis_W_per_m_K": {"a": 3.0, "b": 2.8, "c": 3.2}, "isotopically_pure_conductivity_W_per_m_K": 3.0, "conductivity_in_100_nm_grains_W_per_m_K": 2.2, "conductivity_by_axis_within_one_100_nm_grain_W_per_m_K": {"a": 2.2, "b": 2.0, "c": 2.3}, "frequency_below_which_heat_is_carried_in_100_nm_grains_cm-1": {"50%": 61, "90%": 143}, "percent_of_heat_by_the_lowest_three_branches_in_100_nm_grains": 69, "lattice_thermal_diffusivity_mm2_per_s": 1.2, "isochoric_heat_capacity_MJ_per_m3_K": 2.43, "heat_carriers": {"median_free_path_nm": 30, "median_speed_km_per_s": 2.9, "median_lifetime_ps": 10, "percent_of_heat_capacity_that_carries_half_the_heat": 0.51}, "frequency_below_which_heat_is_carried_cm-1": {"50%": 55, "90%": 129}, "percent_of_heat_by_frequency_cm-1": {"0 to 40": 25, "40 to 60": 36, "60 to 80": 17, "80 to 100": 8, "100 to 120": 3, "120 to 140": 4, "140 to 160": 2, "160 to 180": 0, "180 to 200": 0, "over 200": 5}, "percent_of_heat_by_branch": {"1": 22, "2": 25, "3": 30, "4": 4, "5": 3, "6": 1, "7 to 60": 15}, "modes_that_carry_the_most_heat": [{"branch": 3, "at": "q = (1/9, 1/9, −1/5)", "equivalent_wavevectors": 4, "frequency_cm-1": 55, "speed_km_per_s": 5.3, "lifetime_ps": 16, "percent_of_heat": 3.8}, {"branch": 3, "at": "q = (1/9, 0, −1/5)", "equivalent_wavevectors": 2, "frequency_cm-1": 42, "speed_km_per_s": 5.5, "lifetime_ps": 22, "percent_of_heat": 3.4}, {"branch": 3, "at": "q = (0, 1/9, 1/5)", "equivalent_wavevectors": 4, "frequency_cm-1": 58, "speed_km_per_s": 5.3, "lifetime_ps": 13, "percent_of_heat": 3.1}, {"branch": 3, "at": "q = (1/9, 0, 0)", "equivalent_wavevectors": 2, "frequency_cm-1": 43, "speed_km_per_s": 5.2, "lifetime_ps": 21, "percent_of_heat": 3.1}, {"branch": 3, "at": "q = (0, 0, 1/5)", "equivalent_wavevectors": 2, "frequency_cm-1": 49, "speed_km_per_s": 5.6, "lifetime_ps": 18, "percent_of_heat": 3.0}, {"branch": 3, "at": "q = (0, 1/9, 0)", "equivalent_wavevectors": 2, "frequency_cm-1": 34, "speed_km_per_s": 5.2, "lifetime_ps": 24, "percent_of_heat": 2.9}, {"branch": 3, "at": "q = (1/9, 1/9, 0)", "equivalent_wavevectors": 4, "frequency_cm-1": 58, "speed_km_per_s": 5.3, "lifetime_ps": 11, "percent_of_heat": 2.6}, {"branch": 2, "at": "q = (0, 1/9, 0)", "equivalent_wavevectors": 2, "frequency_cm-1": 22, "speed_km_per_s": 3.4, "lifetime_ps": 38, "percent_of_heat": 2.0}], "heat_capacity_weighted_anharmonic_linewidth_percent_of_frequency": 2.7, "cubic_forces_at_classical_thermal_displacements_percent_of_harmonic": 16, "four_phonon_percent_of_heat_carrying_phonons_scattering": 10, "tunnelling_percent_of_conductivity": 10}, "structure": {"cell": {"a": 5.751, "b": 5.856, "c": 9.968, "beta": 124.9}, "sites": [["Sr", "4e", 0.2596, 0.0437, 0.7498], ["Ca", "2a", 0, 0, 0], ["Ir", "2d", 0.5, 0, 0.5], ["O", "4e", 0.1931, 0.0231, 0.2717], ["O", "4e", 0.2702, 0.69, 0.0391], ["O", "4e", 0.3585, 0.2312, 0.0445]], "relaxed_in": "r²SCAN", "starting_structure": "a calculated one from the Materials Project"}, "ground_state": {"method": "r²SCAN", "program": "dft", "energy_above_hull_meV_per_atom": 0, "magnetic_order": "antiferromagnetic"}, "notes_on_the_results": {"notes": ["The conductivity would be 11% higher without four-phonon scattering, and 1% lower in the relaxation-time approximation.", "Our own correction for the longest sound waves, which phono3py's mesh samples poorly, gives 16% of the conductivity.", "Tunnelling isn't calculated again for the mean values without four-phonon scattering, with one isotope of each element and in grains, but is held at 0.29 W/(m K).", "By the fitted force constants, the lowest optical mode at Γ is 80 cm⁻¹, with 51% of its kinetic energy on Sr, 32% on Ir and 14% on O; and the lowest mode of the waves that double the cell, at q = (0, 0, 1/2), is 56 cm⁻¹, moving the atoms mostly along a, with 39% of its kinetic energy on Sr, 35% on Ir and 19% on O.", "A separate calculation of its harmonic spectrum, by frozen waves, found no imaginary mode at its own wavevectors.", "The remaining notes are on the crystal's structure and ground state.", "Without a U, the gap in r²SCAN of a compound with moments on an open d shell can be several times too narrow."]}, "run_times": {"this_property": ["Drawing of randomly displaced supercells: 2 s on 4 vCPUs (AMD EPYC).", "r²SCAN single point, 74 runs (spin-polarised): from 14 s (60 atoms, 6 k-points) to 93 s (100 atoms, 12 k-points) on 16 vCPUs (AMD EPYC), summing to 51 min.", "PBEsol+U single point, 8 runs (20 atoms, spin-polarised): from 12 s (24 k-points, light settings) to 26 s (36 k-points) on 4 vCPUs (AMD EPYC), summing to 2.8 min.", "PBEsol+U single point, 2 runs (20 atoms, spin-polarised): 21 s (150 k-points) and 26 s (192 k-points) on 16 vCPUs (AMD EPYC).", "PBEsol+U search for the lowest filling of the orbitals, 2 runs (20 atoms, spin-polarised, light settings): 9 s (8 k-points) and 9 s (12 k-points) on 4 vCPUs (AMD EPYC).", "PBEsol+U relaxation (20 atoms, 72 k-points, spin-polarised, 5 steps): 21 s on 16 vCPUs (AMD EPYC).", "PBEsol+U single point with band energies, 3 runs (20 atoms, 150 k-points, spin-polarised): from 22 s (bands at 15 k-points) to 53 s (bands at 260 k-points) on 16 vCPUs (AMD EPYC), summing to 1.7 min.", "PBEsol+U DFPT permittivity and Born charges with their ground state (20 atoms, 150 k-points, 600-point k-mesh for the field's response in a reduced basis, spin-polarised): 4.1 min on 32 vCPUs (AMD EPYC).", "phono3py and FourPhonon, phonon Boltzmann transport with three-phonon scattering and randomly sampled four-phonon processes, after a fit of force constants to given forces (20 atoms, 405 three-phonon q-points): 4.8 min on 16 vCPUs (Intel Xeon).", "Together these used 18 vCPU-hours."]}}